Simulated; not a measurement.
{"material": "Pt₃Zn on SiGe(001)", "family": "metallic compounds on silicon and germanium", "design": {"semiconductor": "SiGe", "face": "(001)", "contact": "Pt3Zn"}, "name": "Pt₃Zn on SiGe(001)", "semiconductor": "SiGe", "semiconductor_face": "(001)", "contact": "Pt3Zn", "contact_structure": "relaxed from COD 1522607", "contact_space_group": "Pm-3m", "spin": "none, so any magnetic order is left out", "terminating_element": null, "segregated_element": null, "method": "Periodic cells of alternating semiconductor and contact, each with two interfaces and its own orientation of the contact, which takes the strain. The learned potential PET-MAD chose each cell's endings and arrangement. Our DFT code then relaxed all but the semiconductor's middle in r²SCAN (PAW, 480 eV). A barrier joins r²SCAN's Fermi level to the bulk's HSE06 band edges through the electrostatic potential in that middle, with spin–orbit coupling in the valence edge. It and the interface energy are means of the cell's two interfaces. The interface energy is against the bulk semiconductor and the strained contact, whose strain energy is the learned potential's, at the chemical potentials given, which are in the middle of any range that is left free, and against the pure element for any added atoms. That with no reservoir has each cell at the potentials that favour it least, of those that the two crystals allow. A relaxation has settled once its forces are under 0.12 eV/Å and the next step promises under 0.03 eV, or once they are under 0.35 eV/Å and two steps have gained under 0.03 eV.", "check_against_measurements": {"summary": "This method failed its comparison with measurements on such contacts. Against published barriers of 12 compound contacts on Si and Ge, half of them sputtered nitrides and most with one reading, it was 0.30 eV off (root mean square). The difference between two contacts was 0.36 eV off, which is worse than the 0.26 eV of predicting none, and had the right sign in only 7 of 18 pairs that differ by 0.2 eV or more. Three of the nitrides, including the worst miss, had an amorphous layer at the interface, which the calculation lacks, but it fails without them too. SiGe and interface energies are unchecked. So these values are this method's, and aren't known to be a real contact's.", "properties": {}}, "notes": ["every interface is clean and at 0 K; the search lets the outer 3 to 4 Å of each crystal mix, which for a reactive metal can take up most or all of the contact, as that may be only 11 Å thick", "the search is short and can miss the lowest arrangement, and the barriers have no image lowering or band bending", "the k-mesh is shifted to leave out the zone's centre, so states at a band's very edge aren't sampled; a negative barrier means that the Fermi level lies in the band, and its size is rough", "VASP supplied the band edges' small steps from the k-mesh to the true extrema, and the spin–orbit shift", "SiGe is an ordered crystal, which stands for the alloy with equal parts"], "caution": "Some of these results are doubtful; see the notes after them.", "electron_barrier_eV": 0.76, "hole_barrier_eV": 0.27, "hse06_band_gap_eV": 1.03, "interface_energy_J_per_m2": -1.08, "interface_energy_with_no_reservoir_J_per_m2": -0.83, "values_are": "means over the cells", "cells_without_a_result": 0, "barrier_standard_error_eV": 0.08, "barrier_standard_error_is": "from the 0.14 eV by which such a contact's cells usually scatter", "chemical_potentials_against_the_elements_eV": {"Si": 0.01, "Ge": 0.01, "Pt": -0.24, "Zn": -0.74}, "cells": [{"contact_face": "(100)", "contact_strains_percent": [0.7, 0.7], "area_angstrom2": 76.9, "formula": "Ge45Pt56Si51Zn16", "electron_barrier_eV": 0.85, "hole_barrier_eV": 0.18, "interface_energy_J_per_m2": -1.18, "k_mesh": [4, 4, 1], "largest_force_eV_per_angstrom": 0.06, "relaxation_settled": true, "thickest_mixed_layer_angstrom": 4.3, "contact_atoms": 72, "contact_atoms_over_3.6_angstrom_from_the_semiconductors": 29, "structure_from_the_learned_potential": {"lattice_angstrom": [[3.921, 7.841, 0.0], [-7.841, 3.921, 0.0], [3.762, 0.241, 39.802]], "species": ["Zn", "Zn", "Zn", "Zn", "Zn", "Pt", "Pt", "Pt", "Pt", "Pt", "Si", "Si", "Si", "Si", "Pt", "Pt", "Pt", "Pt", "Pt", "Si", "Pt", "Si", "Pt", "Ge", "Pt", "Ge", "Pt", "Ge", "Pt", "Ge", "Ge", "Pt", "Si", "Si", "Si", "Si", "Si", "Ge", "Ge", "Ge", "Ge", "Ge", "Si", "Si", "Si", "Si", "Si", "Ge", "Ge", "Ge", "Ge", "Ge", "Si", "Si", "Si", "Si", "Si", "Ge", "Ge", "Ge", "Ge", "Ge", "Si", "Si", "Si", "Si", "Si", "Ge", "Ge", "Ge", "Ge", "Ge", "Si", "Si", "Si", "Si", "Si", "Ge", "Ge", "Ge", "Ge", "Ge", "Si", "Si", "Si", "Si", "Si", "Ge", "Ge", "Ge", "Ge", "Ge", "Si", "Si", "Si", "Si", "Si", "Ge", "Ge", "Ge", "Ge", "Ge", "Si", "Si", "Si", "Si", "Pt", "Pt", "Si", "Ge", "Ge", "Ge", "Ge", "Ge", "Pt", "Pt", "Pt", "Pt", "Pt", "Pt", "Pt", "Pt", "Zn", "Si", "Si", "Si", "Si", "Si", "Pt", "Pt", "Pt", "Pt", "Pt", "Zn", "Zn", "Zn", "Zn", "Zn", "Pt", "Pt", "Pt", "Pt", "Pt", "Pt", "Pt", "Pt", "Pt", "Pt", "Zn", "Zn", "Zn", "Zn", "Zn", "Pt", "Pt", "Pt", "Pt", "Pt", "Pt", "Pt", "Pt", "Pt", "Pt", "Pt", "Pt", "Pt", "Pt", "Pt"], "cartesian_positions_angstrom": [[-3.287, 9.095, -15.692], [1.286, 2.851, -15.658], [-1.069, 6.078, -15.635], [-4.014, 3.655, -15.681], [2.535, 8.403, -15.499], [-0.524, 8.802, -15.414], [-6.597, 3.846, -15.401], [-3.824, 6.31, -15.294], [1.843, 5.603, -15.214], [-1.383, 3.444, -15.193], [0.661, 7.291, -14.059], [-1.563, 10.217, -13.789], [-4.968, 7.94, -13.734], [-2.664, 5.03, -13.66], [-2.407, 7.934, -13.476], [-5.965, 5.614, -13.496], [-2.487, 1.703, -13.431], [-4.029, 10.378, -13.325], [-0.297, 5.169, -13.208], [-0.278, 2.687, -13.068], [-4.142, 3.694, -12.223], [-6.519, 3.891, -11.907], [-0.079, 7.659, -11.802], [2.341, 7.873, -11.804], [1.628, 3.64, -11.623], [-3.746, 8.21, -11.406], [-2.303, 6.049, -11.339], [-4.579, 5.656, -10.68], [-0.085, 1.639, -10.615], [0.322, 5.556, -10.493], [-0.05, 9.742, -10.428], [-3.881, 10.377, -10.384], [-1.898, 1.958, -9.14], [-1.729, 5.809, -9.084], [-2.037, 9.838, -9.042], [-6.226, 5.89, -8.992], [2.146, 5.935, -8.947], [-1.936, 7.809, -7.704], [-1.95, 3.886, -7.683], [1.916, 7.91, -7.617], [-5.856, 7.854, -7.624], [-5.894, 3.923, -7.601], [-0.028, 7.85, -6.241], [-3.906, 3.931, -6.257], [-3.886, 7.818, -6.263], [-0.027, 0.003, -6.238], [0.002, 3.925, -6.255], [-3.921, 1.96, -4.852], [-3.921, 5.881, -4.852], [-3.921, 9.802, -4.852], [0.0, 1.96, -4.852], [0.0, 5.881, -4.852], [1.96, 5.881, -3.465], [-1.96, 1.96, -3.465], [-1.96, 5.881, -3.465], [-1.96, 9.802, -3.465], [-5.881, 5.881, -3.465], [1.96, 7.841, -2.079], [-1.96, 3.921, -2.079], [-1.96, 7.841, -2.079], [-5.881, 3.921, -2.079], [1.96, 3.921, -2.079], [-3.921, 7.841, -0.693], [0.0, 0.0, -0.693], [0.0, 3.921, -0.693], [0.0, 7.841, -0.693], [-3.921, 3.921, -0.693], [-3.921, 9.802, 0.693], [0.0, 1.96, 0.693], [0.0, 5.881, 0.693], [-3.921, 1.96, 0.693], [-3.921, 5.881, 0.693], [-1.96, 5.881, 2.079], [-1.96, 9.802, 2.079], [-5.881, 5.881, 2.079], [1.96, 5.881, 2.079], [-1.96, 1.96, 2.079], [-1.96, 7.841, 3.465], [-5.881, 3.921, 3.465], [1.96, 3.921, 3.465], [1.96, 7.841, 3.465], [-1.96, 3.921, 3.465], [0.0, 3.921, 4.852], [0.0, 7.841, 4.852], [-3.921, 3.921, 4.852], [-3.921, 7.841, 4.852], [0.0, 0.0, 4.852], [0.022, 5.882, 6.262], [-4.004, 1.958, 6.224], [-3.873, 5.869, 6.223], [-3.908, 9.808, 6.27], [-0.013, 1.96, 6.242], [-2.048, 2.014, 7.558], [-5.838, 5.869, 7.586], [1.986, 5.895, 7.673], [-1.936, 5.859, 7.666], [-1.986, 9.772, 7.734], [1.906, 7.927, 8.959], [-5.79, 7.802, 8.974], [-5.687, 3.946, 9.06], [-2.0, 3.899, 9.055], [-2.006, 7.762, 9.132], [-0.056, 0.899, 10.046], [0.068, 3.302, 10.15], [0.02, 7.919, 10.444], [-3.992, 7.541, 10.572], [-3.801, 4.236, 10.703], [-6.466, 3.604, 11.512], [-0.361, 9.966, 11.601], [-4.024, 9.49, 12.1], [-5.153, 5.995, 12.238], [0.194, 6.334, 12.293], [-2.012, 4.45, 12.432], [-0.537, 1.338, 12.455], [0.422, 3.667, 12.462], [-2.11, 6.808, 13.221], [0.975, 8.895, 13.422], [-1.862, 9.548, 13.39], [2.044, 5.594, 13.953], [-6.715, 4.31, 14.333], [-4.36, 5.991, 14.586], [-1.48, 3.183, 14.573], [-4.238, 3.319, 14.615], [2.733, 7.726, 14.576], [1.012, 2.761, 14.711], [-3.772, 8.396, 14.689], [-0.735, 8.099, 14.922], [-1.615, 5.46, 15.085], [-2.233, 9.491, 16.249], [0.052, 6.502, 16.415], [-5.548, 7.678, 16.441], [-0.647, 1.156, 16.45], [-3.054, 4.354, 16.602], [-5.728, 4.677, 16.701], [2.815, 6.282, 16.727], [0.656, 9.478, 16.716], [-0.314, 3.867, 16.855], [-2.831, 6.993, 16.865], [-3.86, 8.633, 18.537], [1.665, 7.822, 18.492], [-4.642, 3.049, 18.469], [0.896, 2.322, 18.548], [-1.506, 5.477, 18.655], [1.245, 5.111, 18.599], [-1.09, 8.194, 18.475], [-3.403, 11.32, 18.421], [-1.853, 2.699, 18.601], [-4.285, 5.847, 18.587], [2.87, 6.271, 20.473], [0.443, 9.377, 20.443], [-5.803, 4.629, 20.474], [-0.265, 3.877, 20.469], [-2.677, 7.088, 20.481], [-5.378, 7.44, 20.498], [0.082, 6.715, 20.466], [-2.279, 9.782, 20.466], [-0.6, 1.073, 20.457], [-3.118, 4.26, 20.46], [-3.862, 8.633, 22.474], [1.653, 7.823, 22.373], [-4.606, 3.084, 22.429], [0.94, 2.32, 22.449], [-1.5, 5.451, 22.344], [1.245, 5.1, 22.354], [-1.135, 8.198, 22.429], [-3.383, 11.339, 22.488], [-1.831, 2.685, 22.248], [-4.22, 5.846, 22.412]]}, "structure_relaxed_in_r2scan": {"lattice_angstrom": [[3.921, 7.841, 0.0], [-7.841, 3.921, 0.0], [3.762, 0.229, 39.76]], "species": ["Zn", "Zn", "Zn", "Zn", "Zn", "Pt", "Pt", "Pt", "Pt", "Pt", "Si", "Si", "Si", "Si", "Pt", "Pt", "Pt", "Pt", "Pt", "Si", "Pt", "Si", "Pt", "Ge", "Pt", "Ge", "Pt", "Ge", "Pt", "Ge", "Ge", "Pt", "Si", "Si", "Si", "Si", "Si", "Ge", "Ge", "Ge", "Ge", "Ge", "Si", "Si", "Si", "Si", "Si", "Ge", "Ge", "Ge", "Ge", "Ge", "Si", "Si", "Si", "Si", "Si", "Ge", "Ge", "Ge", "Ge", "Ge", "Si", "Si", "Si", "Si", "Si", "Ge", "Ge", "Ge", "Ge", "Ge", "Si", "Si", "Si", "Si", "Si", "Ge", "Ge", "Ge", "Ge", "Ge", "Si", "Si", "Si", "Si", "Si", "Ge", "Ge", "Ge", "Ge", "Ge", "Si", "Si", "Si", "Si", "Si", "Ge", "Ge", "Ge", "Ge", "Ge", "Si", "Si", "Si", "Si", "Pt", "Pt", "Si", "Ge", "Ge", "Ge", "Ge", "Ge", "Pt", "Pt", "Pt", "Pt", "Pt", "Pt", "Pt", "Pt", "Zn", "Si", "Si", "Si", "Si", "Si", "Pt", "Pt", "Pt", "Pt", "Pt", "Zn", "Zn", "Zn", "Zn", "Zn", "Pt", "Pt", "Pt", "Pt", "Pt", "Pt", "Pt", "Pt", "Pt", "Pt", "Zn", "Zn", "Zn", "Zn", "Zn", "Pt", "Pt", "Pt", "Pt", "Pt", "Pt", "Pt", "Pt", "Pt", "Pt", "Pt", "Pt", "Pt", "Pt", "Pt"], "cartesian_positions_angstrom": [[-3.279, 9.112, -15.676], [1.298, 2.88, -15.662], [-1.027, 6.038, -15.619], [-4.027, 3.67, -15.661], [2.528, 8.389, -15.446], [-0.502, 8.827, -15.371], [-6.611, 3.849, -15.375], [-3.791, 6.331, -15.271], [1.816, 5.602, -15.179], [-1.402, 3.43, -15.152], [0.607, 7.259, -14.005], [-1.567, 10.245, -13.758], [-4.944, 7.962, -13.732], [-2.635, 5.035, -13.637], [-2.367, 7.94, -13.458], [-5.964, 5.624, -13.515], [-2.484, 1.668, -13.353], [-4.03, 10.392, -13.3], [-0.262, 5.093, -13.108], [-0.267, 2.649, -13.058], [-4.152, 3.74, -12.2], [-6.541, 3.927, -11.885], [-0.115, 7.679, -11.77], [2.345, 7.861, -11.724], [1.748, 3.631, -11.607], [-3.646, 8.134, -11.379], [-2.287, 6.02, -11.29], [-4.594, 5.667, -10.642], [-0.084, 1.733, -10.638], [0.315, 5.546, -10.534], [-0.028, 9.789, -10.435], [-3.885, 10.288, -10.414], [-1.885, 1.97, -9.123], [-1.697, 5.83, -9.03], [-2.032, 9.821, -9.047], [-6.233, 5.885, -8.953], [2.129, 5.904, -8.95], [-1.94, 7.832, -7.677], [-1.953, 3.887, -7.666], [1.918, 7.898, -7.629], [-5.861, 7.846, -7.61], [-5.912, 3.905, -7.602], [-0.017, 7.855, -6.234], [-3.916, 3.928, -6.252], [-3.892, 7.816, -6.245], [-0.038, -0.005, -6.231], [0.004, 3.929, -6.239], [-3.921, 1.96, -4.852], [-3.921, 5.881, -4.852], [-3.921, 9.802, -4.852], [0.0, 1.96, -4.852], [0.0, 5.881, -4.852], [1.96, 5.881, -3.465], [-1.96, 1.96, -3.465], [-1.96, 5.881, -3.465], [-1.96, 9.802, -3.465], [-5.881, 5.881, -3.465], [1.96, 7.841, -2.079], [-1.96, 3.921, -2.079], [-1.96, 7.841, -2.079], [-5.881, 3.921, -2.079], [1.96, 3.921, -2.079], [-3.921, 7.841, -0.693], [0.0, 0.0, -0.693], [0.0, 3.921, -0.693], [0.0, 7.841, -0.693], [-3.921, 3.921, -0.693], [-3.921, 9.802, 0.693], [0.0, 1.96, 0.693], [0.0, 5.881, 0.693], [-3.921, 1.96, 0.693], [-3.921, 5.881, 0.693], [-1.96, 5.881, 2.079], [-1.96, 9.802, 2.079], [-5.881, 5.881, 2.079], [1.96, 5.881, 2.079], [-1.96, 1.96, 2.079], [-1.96, 7.841, 3.465], [-5.881, 3.921, 3.465], [1.96, 3.921, 3.465], [1.96, 7.841, 3.465], [-1.96, 3.921, 3.465], [0.0, 3.921, 4.852], [0.0, 7.841, 4.852], [-3.921, 3.921, 4.852], [-3.921, 7.841, 4.852], [0.0, 0.0, 4.852], [0.003, 5.885, 6.259], [-4.002, 1.955, 6.213], [-3.891, 5.866, 6.227], [-3.91, 9.81, 6.261], [-0.014, 1.962, 6.243], [-2.05, 2.013, 7.538], [-5.849, 5.871, 7.603], [1.978, 5.899, 7.647], [-1.959, 5.859, 7.662], [-1.981, 9.764, 7.714], [1.928, 7.931, 8.938], [-5.808, 7.823, 8.968], [-5.659, 3.921, 9.065], [-2.007, 3.886, 9.034], [-2.026, 7.767, 9.126], [-0.077, 0.919, 10.073], [0.052, 3.319, 10.14], [0.025, 7.969, 10.388], [-4.02, 7.578, 10.567], [-3.779, 4.232, 10.712], [-6.451, 3.652, 11.499], [-0.339, 9.976, 11.604], [-3.992, 9.502, 12.082], [-5.153, 5.965, 12.247], [0.247, 6.442, 12.274], [-1.969, 4.488, 12.422], [-0.568, 1.436, 12.451], [0.451, 3.744, 12.435], [-2.058, 6.852, 13.179], [0.991, 8.989, 13.46], [-1.875, 9.603, 13.404], [2.06, 5.62, 13.923], [-6.702, 4.456, 14.268], [-4.273, 6.018, 14.6], [-1.366, 3.209, 14.577], [-4.241, 3.349, 14.603], [2.783, 7.746, 14.518], [1.142, 2.911, 14.615], [-3.767, 8.446, 14.694], [-0.716, 8.097, 14.856], [-1.648, 5.469, 15.035], [-2.199, 9.469, 16.247], [-0.061, 6.551, 16.43], [-5.503, 7.653, 16.458], [-0.686, 1.115, 16.438], [-2.998, 4.287, 16.584], [-5.728, 4.66, 16.675], [2.747, 6.286, 16.706], [0.612, 9.433, 16.752], [-0.287, 3.865, 16.858], [-2.791, 6.988, 16.881], [-3.864, 8.629, 18.532], [1.649, 7.806, 18.5], [-4.648, 3.057, 18.475], [0.895, 2.302, 18.517], [-1.51, 5.455, 18.668], [1.23, 5.1, 18.563], [-1.097, 8.205, 18.528], [-3.412, 11.3, 18.393], [-1.856, 2.688, 18.608], [-4.278, 5.833, 18.552], [2.853, 6.261, 20.454], [0.446, 9.366, 20.451], [-5.806, 4.638, 20.463], [-0.259, 3.867, 20.465], [-2.679, 7.065, 20.47], [-5.38, 7.415, 20.475], [0.094, 6.681, 20.47], [-2.299, 9.803, 20.46], [-0.605, 1.079, 20.44], [-3.132, 4.254, 20.462], [-3.853, 8.619, 22.429], [1.666, 7.805, 22.368], [-4.626, 3.083, 22.42], [0.943, 2.319, 22.436], [-1.495, 5.447, 22.335], [1.257, 5.078, 22.356], [-1.118, 8.2, 22.406], [-3.396, 11.342, 22.471], [-1.829, 2.676, 22.253], [-4.228, 5.839, 22.414]]}}, {"contact_face": "(110)", "contact_strains_percent": [0.7, -5.1], "area_angstrom2": 61.5, "formula": "Ge35Pt44Si40Zn12", "electron_barrier_eV": 0.67, "hole_barrier_eV": 0.36, "interface_energy_J_per_m2": -1.2, "depth_of_the_deepest_atom_whose_bonding_differs_from_the_bulks_angstrom": 4.0, "k_mesh": [6, 2, 1], "largest_force_eV_per_angstrom": 0.071, "relaxation_settled": true, "thickest_mixed_layer_angstrom": 5.6, "contact_atoms": 56, "contact_atoms_over_3.6_angstrom_from_the_semiconductors": 16, "structure_from_the_learned_potential": {"lattice_angstrom": [[3.921, 3.921, 0.0], [-7.841, 7.841, 0.0], [-1.974, 4.783, 38.704]], "species": ["Pt", "Pt", "Pt", "Pt", "Pt", "Pt", "Zn", "Zn", "Zn", "Pt", "Pt", "Pt", "Si", "Si", "Si", "Pt", "Pt", "Pt", "Pt", "Ge", "Ge", "Ge", "Pt", "Pt", "Pt", "Si", "Si", "Si", "Si", "Ge", "Ge", "Ge", "Ge", "Si", "Si", "Si", "Si", "Ge", "Ge", "Ge", "Ge", "Si", "Si", "Si", "Si", "Ge", "Ge", "Ge", "Ge", "Si", "Si", "Si", "Si", "Ge", "Ge", "Ge", "Ge", "Si", "Si", "Si", "Si", "Ge", "Ge", "Ge", "Ge", "Si", "Si", "Si", "Si", "Ge", "Ge", "Ge", "Ge", "Si", "Si", "Si", "Si", "Ge", "Ge", "Ge", "Ge", "Si", "Si", "Si", "Si", "Pt", "Pt", "Ge", "Pt", "Pt", "Ge", "Ge", "Pt", "Ge", "Si", "Pt", "Pt", "Pt", "Zn", "Pt", "Si", "Pt", "Zn", "Si", "Zn", "Si", "Si", "Pt", "Pt", "Pt", "Pt", "Pt", "Pt", "Zn", "Zn", "Zn", "Pt", "Pt", "Pt", "Pt", "Pt", "Pt", "Pt", "Pt", "Pt", "Zn", "Zn", "Zn", "Pt", "Pt", "Pt"], "cartesian_positions_angstrom": [[-0.594, 2.027, -15.39], [-5.771, 7.197, -15.4], [-3.168, 4.555, -15.382], [-1.236, 6.467, -15.298], [-3.87, 9.119, -15.257], [1.347, 3.944, -15.236], [-1.574, 8.854, -14.159], [-4.122, 11.404, -14.153], [1.088, 6.253, -14.119], [1.655, 1.68, -13.744], [-3.488, 6.821, -13.726], [-0.889, 4.214, -13.549], [-1.339, 6.453, -12.845], [-4.199, 8.822, -12.716], [1.277, 3.74, -12.627], [-0.851, 1.544, -12.556], [-5.977, 6.976, -12.529], [-3.634, 4.267, -12.466], [-0.4, 5.208, -10.946], [-1.912, 3.178, -11.043], [-7.266, 8.282, -10.842], [-4.634, 5.775, -10.794], [-2.544, 7.107, -10.858], [-3.703, 9.702, -10.565], [2.021, 3.969, -10.328], [-5.714, 9.568, -9.387], [1.114, 5.9, -9.003], [-2.09, 9.742, -8.848], [-1.509, 5.97, -8.975], [1.914, 3.842, -7.752], [-2.05, 3.957, -7.697], [-5.836, 7.877, -7.628], [-1.889, 7.827, -7.494], [3.899, 3.94, -6.312], [-0.045, 3.877, -6.329], [-3.868, 3.945, -6.168], [-3.912, 7.83, -6.222], [0.0, 1.96, -4.852], [0.0, 5.881, -4.852], [-3.921, 5.881, -4.852], [-3.921, 9.802, -4.852], [-1.96, 9.802, -3.465], [1.96, 1.96, -3.465], [-1.96, 1.96, -3.465], [-1.96, 5.881, -3.465], [-5.881, 7.841, -2.079], [1.96, 3.921, -2.079], [-1.96, 3.921, -2.079], [-1.96, 7.841, -2.079], [-3.921, 3.921, -0.693], [-3.921, 7.841, -0.693], [3.921, 3.921, -0.693], [0.0, 3.921, -0.693], [-3.921, 5.881, 0.693], [-3.921, 9.802, 0.693], [0.0, 1.96, 0.693], [0.0, 5.881, 0.693], [-1.96, 1.96, 2.079], [-1.96, 5.881, 2.079], [-5.881, 5.881, 2.079], [1.96, 1.96, 2.079], [-1.96, 3.921, 3.465], [-1.96, 7.841, 3.465], [-5.881, 7.841, 3.465], [1.96, 3.921, 3.465], [3.921, 3.921, 4.852], [0.0, 3.921, 4.852], [0.0, 7.841, 4.852], [-3.921, 7.841, 4.852], [0.062, 1.961, 6.228], [-0.017, 5.873, 6.227], [-3.93, 5.876, 6.302], [-3.921, 9.807, 6.225], [1.984, 5.874, 7.529], [2.013, 1.994, 7.671], [-2.024, 9.796, 7.691], [-1.935, 5.824, 7.702], [1.967, 4.003, 8.983], [-1.902, 3.79, 9.003], [-2.115, 7.806, 9.06], [-6.068, 7.889, 9.04], [0.061, 3.863, 10.39], [-0.142, 0.359, 10.548], [-3.737, 6.941, 10.664], [0.324, 7.337, 10.704], [-1.21, 9.014, 11.065], [-5.628, 8.028, 11.502], [-4.307, 10.078, 11.824], [-0.289, 5.462, 12.056], [0.117, 2.147, 12.108], [-1.944, 3.516, 12.484], [-2.214, 7.164, 12.569], [-2.46, 9.62, 13.507], [-6.548, 8.22, 13.932], [-1.258, 1.264, 14.039], [2.54, 2.746, 14.03], [-4.202, 7.431, 14.298], [-1.96, 5.373, 14.38], [0.292, 3.993, 14.476], [0.713, 6.678, 14.56], [-4.407, 5.02, 14.761], [0.334, 1.716, 15.788], [-3.178, 9.154, 15.968], [-2.364, 4.318, 16.488], [2.392, 3.644, 16.395], [-4.926, 7.14, 16.526], [-0.515, 6.215, 16.558], [-4.712, 4.741, 17.22], [-2.053, 2.096, 17.289], [-0.105, 4.003, 17.431], [-2.72, 6.626, 17.466], [-7.067, 7.258, 17.544], [-5.207, 9.248, 17.61], [0.302, 1.782, 18.962], [-2.26, 4.407, 19.209], [-4.872, 7.002, 19.212], [2.29, 3.808, 18.974], [-0.31, 6.39, 18.956], [-2.901, 8.941, 19.05], [-7.199, 7.361, 20.455], [-1.956, 2.123, 20.459], [-4.538, 4.712, 20.461], [-5.231, 9.357, 20.486], [0.037, 4.083, 20.475], [-2.55, 6.701, 20.504], [2.33, 3.779, 21.913], [-0.279, 6.401, 21.932], [-2.906, 9.014, 21.884], [0.321, 1.776, 21.898], [-2.275, 4.407, 21.936], [-4.902, 7.007, 21.878]]}, "structure_relaxed_in_r2scan": {"lattice_angstrom": [[3.921, 3.921, 0.0], [-7.841, 7.841, 0.0], [-2.035, 4.773, 38.638]], "species": ["Pt", "Pt", "Pt", "Pt", "Pt", "Pt", "Zn", "Zn", "Zn", "Pt", "Pt", "Pt", "Si", "Si", "Si", "Pt", "Pt", "Pt", "Pt", "Ge", "Ge", "Ge", "Pt", "Pt", "Pt", "Si", "Si", "Si", "Si", "Ge", "Ge", "Ge", "Ge", "Si", "Si", "Si", "Si", "Ge", "Ge", "Ge", "Ge", "Si", "Si", "Si", "Si", "Ge", "Ge", "Ge", "Ge", "Si", "Si", "Si", "Si", "Ge", "Ge", "Ge", "Ge", "Si", "Si", "Si", "Si", "Ge", "Ge", "Ge", "Ge", "Si", "Si", "Si", "Si", "Ge", "Ge", "Ge", "Ge", "Si", "Si", "Si", "Si", "Ge", "Ge", "Ge", "Ge", "Si", "Si", "Si", "Si", "Pt", "Pt", "Ge", "Pt", "Pt", "Ge", "Ge", "Pt", "Ge", "Si", "Pt", "Pt", "Pt", "Zn", "Pt", "Si", "Pt", "Zn", "Si", "Zn", "Si", "Si", "Pt", "Pt", "Pt", "Pt", "Pt", "Pt", "Zn", "Zn", "Zn", "Pt", "Pt", "Pt", "Pt", "Pt", "Pt", "Pt", "Pt", "Pt", "Zn", "Zn", "Zn", "Pt", "Pt", "Pt"], "cartesian_positions_angstrom": [[-0.524, 2.029, -15.374], [-5.706, 7.192, -15.399], [-3.078, 4.542, -15.386], [-1.159, 6.445, -15.2], [-3.8, 9.107, -15.209], [1.418, 3.936, -15.148], [-1.487, 8.854, -14.185], [-4.034, 11.401, -14.16], [1.182, 6.269, -14.122], [1.701, 1.631, -13.708], [-3.454, 6.771, -13.704], [-0.821, 4.194, -13.35], [-1.298, 6.433, -12.781], [-4.14, 8.782, -12.717], [1.373, 3.684, -12.634], [-0.812, 1.476, -12.526], [-5.933, 6.939, -12.495], [-3.605, 4.207, -12.47], [-0.401, 5.308, -10.717], [-1.801, 3.208, -11.079], [-7.212, 8.256, -10.826], [-4.663, 5.654, -10.775], [-2.663, 7.1, -10.906], [-3.666, 9.698, -10.562], [2.072, 3.983, -10.32], [-5.688, 9.539, -9.427], [1.288, 5.948, -9.065], [-2.099, 9.752, -8.808], [-1.81, 6.027, -8.996], [1.919, 3.921, -7.741], [-2.105, 3.991, -7.694], [-5.836, 7.914, -7.627], [-1.914, 7.837, -7.454], [3.908, 3.927, -6.297], [-0.062, 3.892, -6.33], [-3.897, 3.937, -6.145], [-3.926, 7.835, -6.198], [0.0, 1.96, -4.852], [0.0, 5.881, -4.852], [-3.921, 5.881, -4.852], [-3.921, 9.802, -4.852], [-1.96, 9.802, -3.465], [1.96, 1.96, -3.465], [-1.96, 1.96, -3.465], [-1.96, 5.881, -3.465], [-5.881, 7.841, -2.079], [1.96, 3.921, -2.079], [-1.96, 3.921, -2.079], [-1.96, 7.841, -2.079], [-3.921, 3.921, -0.693], [-3.921, 7.841, -0.693], [3.921, 3.921, -0.693], [0.0, 3.921, -0.693], [-3.921, 5.881, 0.693], [-3.921, 9.802, 0.693], [0.0, 1.96, 0.693], [0.0, 5.881, 0.693], [-1.96, 1.96, 2.079], [-1.96, 5.881, 2.079], [-5.881, 5.881, 2.079], [1.96, 1.96, 2.079], [-1.96, 3.921, 3.465], [-1.96, 7.841, 3.465], [-5.881, 7.841, 3.465], [1.96, 3.921, 3.465], [3.921, 3.921, 4.852], [0.0, 3.921, 4.852], [0.0, 7.841, 4.852], [-3.921, 7.841, 4.852], [0.055, 1.962, 6.22], [-0.01, 5.875, 6.222], [-3.921, 5.884, 6.301], [-3.913, 9.811, 6.224], [1.988, 5.878, 7.523], [2.009, 2.011, 7.652], [-2.013, 9.845, 7.686], [-1.92, 5.848, 7.688], [1.968, 4.008, 8.977], [-1.893, 3.81, 8.988], [-2.168, 7.85, 9.014], [-6.109, 7.931, 9.05], [0.051, 3.885, 10.387], [-0.176, 0.375, 10.556], [-3.782, 6.996, 10.572], [0.308, 7.352, 10.633], [-1.19, 9.042, 11.006], [-5.602, 8.094, 11.522], [-4.304, 10.137, 11.875], [-0.255, 5.516, 12.013], [0.087, 2.158, 12.078], [-1.978, 3.493, 12.482], [-2.189, 7.163, 12.522], [-2.407, 9.568, 13.449], [-6.504, 8.076, 13.992], [-1.314, 1.201, 13.974], [2.206, 2.788, 13.883], [-4.175, 7.365, 14.268], [-2.031, 5.316, 14.286], [0.147, 4.029, 14.636], [0.664, 6.618, 14.573], [-4.428, 4.957, 14.749], [0.295, 1.641, 15.709], [-3.208, 9.169, 15.872], [-2.324, 4.314, 16.451], [2.424, 3.615, 16.315], [-4.855, 7.145, 16.516], [-0.479, 6.245, 16.612], [-4.737, 4.74, 17.171], [-2.037, 2.1, 17.266], [-0.055, 3.992, 17.354], [-2.684, 6.532, 17.493], [-7.032, 7.232, 17.457], [-5.215, 9.244, 17.532], [0.323, 1.767, 18.976], [-2.247, 4.363, 19.217], [-4.894, 6.99, 19.217], [2.324, 3.784, 18.942], [-0.288, 6.35, 18.978], [-2.925, 8.9, 18.977], [-7.196, 7.316, 20.412], [-1.94, 2.085, 20.426], [-4.562, 4.682, 20.409], [-5.248, 9.33, 20.434], [0.054, 4.044, 20.428], [-2.573, 6.667, 20.454], [2.34, 3.74, 21.872], [-0.284, 6.384, 21.887], [-2.911, 8.977, 21.82], [0.324, 1.722, 21.858], [-2.287, 4.38, 21.893], [-4.926, 6.954, 21.853]]}}, {"contact_face": "(100)", "contact_strains_percent": [0.7, 0.7], "area_angstrom2": 61.5, "formula": "Ge36Pt44Si40Zn12", "electron_barrier_eV": 0.75, "hole_barrier_eV": 0.28, "interface_energy_J_per_m2": -0.85, "rough_electron_barriers_at_the_semiconductors_upper_and_lower_faces_from_the_field_in_its_middle_eV": [0.84, 0.67], "k_mesh": [4, 4, 1], "largest_force_eV_per_angstrom": 0.055, "relaxation_settled": true, "thickest_mixed_layer_angstrom": 1.5, "contact_atoms": 56, "contact_atoms_over_3.6_angstrom_from_the_semiconductors": 24, "structure_from_the_learned_potential": {"lattice_angstrom": [[7.841, 0.0, 0.0], [0.0, 7.841, 0.0], [-1.962, 1.939, 39.546]], "species": ["Pt", "Pt", "Pt", "Pt", "Zn", "Zn", "Zn", "Zn", "Pt", "Pt", "Pt", "Pt", "Pt", "Pt", "Pt", "Pt", "Si", "Si", "Si", "Si", "Ge", "Ge", "Ge", "Ge", "Si", "Si", "Si", "Si", "Ge", "Ge", "Ge", "Ge", "Si", "Si", "Si", "Si", "Ge", "Ge", "Ge", "Ge", "Si", "Si", "Si", "Si", "Ge", "Ge", "Ge", "Ge", "Si", "Si", "Si", "Si", "Ge", "Ge", "Ge", "Ge", "Si", "Si", "Si", "Si", "Ge", "Ge", "Ge", "Ge", "Si", "Si", "Si", "Si", "Ge", "Ge", "Ge", "Ge", "Si", "Si", "Si", "Si", "Ge", "Ge", "Ge", "Ge", "Si", "Si", "Si", "Si", "Ge", "Ge", "Ge", "Ge", "Pt", "Pt", "Pt", "Pt", "Pt", "Pt", "Pt", "Pt", "Si", "Si", "Si", "Si", "Pt", "Pt", "Pt", "Pt", "Zn", "Zn", "Zn", "Zn", "Pt", "Pt", "Pt", "Pt", "Pt", "Pt", "Pt", "Pt", "Zn", "Zn", "Zn", "Zn", "Pt", "Pt", "Pt", "Pt", "Pt", "Pt", "Pt", "Pt", "Pt", "Pt", "Pt", "Pt"], "cartesian_positions_angstrom": [[7.84, 3.936, -15.261], [3.92, 7.844, -15.261], [7.84, 7.84, -15.261], [3.92, 3.932, -15.261], [5.88, 1.969, -15.234], [1.959, 1.969, -15.234], [5.88, 5.889, -15.23], [1.959, 5.889, -15.23], [7.84, 1.964, -13.271], [3.919, 1.964, -13.267], [3.919, 5.885, -13.254], [7.84, 5.885, -13.25], [5.878, 3.923, -13.223], [5.878, 7.846, -13.223], [1.957, 7.846, -13.223], [1.957, 3.923, -13.223], [7.837, 3.92, -11.853], [7.837, 7.854, -11.853], [3.916, 7.851, -11.853], [3.916, 3.923, -11.853], [7.841, 5.887, -10.404], [3.92, 5.887, -10.402], [3.92, 1.967, -10.396], [7.841, 1.967, -10.395], [1.96, 5.885, -9.04], [5.881, 5.886, -9.04], [5.88, 1.965, -9.034], [1.96, 1.965, -9.034], [5.882, 7.844, -7.638], [1.961, 7.843, -7.639], [5.882, 3.925, -7.638], [1.961, 3.925, -7.639], [3.92, 3.923, -6.245], [3.92, 0.001, -6.245], [0.0, 3.923, -6.245], [0.0, 0.001, -6.245], [3.921, 5.881, -4.852], [3.921, 1.96, -4.852], [0.0, 5.881, -4.852], [0.0, 1.96, -4.852], [5.881, 1.96, -3.465], [5.881, 5.881, -3.465], [1.96, 1.96, -3.465], [1.96, 5.881, -3.465], [5.881, 3.921, -2.079], [5.881, 0.0, -2.079], [1.96, 3.921, -2.079], [1.96, 0.0, -2.079], [0.0, 0.0, -0.693], [0.0, 3.921, -0.693], [3.921, 0.0, -0.693], [3.921, 3.921, -0.693], [0.0, 1.96, 0.693], [0.0, 5.881, 0.693], [3.921, 1.96, 0.693], [3.921, 5.881, 0.693], [1.96, 5.881, 2.079], [1.96, 1.96, 2.079], [5.881, 5.881, 2.079], [5.881, 1.96, 2.079], [1.96, 0.0, 3.465], [1.96, 3.921, 3.465], [5.881, 0.0, 3.465], [5.881, 3.921, 3.465], [3.921, 3.921, 4.852], [3.921, 0.0, 4.852], [7.841, 3.921, 4.852], [7.841, 0.0, 4.852], [3.921, 5.88, 6.244], [3.921, 1.959, 6.244], [7.841, 5.88, 6.244], [7.841, 1.959, 6.244], [1.96, 5.877, 7.637], [5.88, 1.956, 7.637], [1.96, 1.956, 7.637], [5.88, 5.877, 7.637], [1.962, 3.915, 9.028], [1.96, 7.836, 9.029], [5.882, 3.915, 9.028], [5.884, 7.836, 9.028], [0.0, 3.913, 10.418], [3.921, 7.833, 10.418], [3.921, 3.913, 10.422], [0.0, 7.833, 10.424], [3.917, 5.875, 11.85], [3.917, 1.95, 11.85], [7.838, 5.869, 11.852], [7.838, 1.956, 11.852], [5.876, 5.869, 13.469], [5.876, 1.949, 13.469], [1.954, 1.949, 13.469], [1.954, 5.869, 13.469], [3.915, 3.912, 13.564], [3.915, 7.832, 13.572], [7.836, 7.832, 13.57], [7.836, 3.912, 13.583], [5.876, 7.83, 14.951], [1.954, 7.83, 14.951], [5.869, 3.909, 14.952], [1.961, 3.909, 14.952], [5.872, 5.869, 16.391], [1.957, 1.947, 16.391], [5.871, 1.947, 16.391], [1.956, 5.869, 16.391], [7.837, 3.905, 16.746], [7.836, 7.826, 16.75], [3.916, 7.825, 16.75], [3.916, 3.905, 16.753], [3.916, 5.865, 18.516], [3.916, 1.945, 18.516], [7.836, 5.865, 18.513], [7.836, 1.945, 18.513], [5.877, 3.906, 18.486], [5.877, 7.826, 18.488], [1.955, 3.906, 18.486], [1.955, 7.826, 18.488], [3.918, 3.906, 20.429], [3.918, 7.826, 20.428], [7.838, 3.906, 20.429], [7.838, 7.826, 20.427], [5.879, 5.863, 20.428], [5.879, 1.947, 20.428], [1.956, 5.864, 20.428], [1.956, 1.946, 20.428], [3.917, 5.866, 22.34], [3.917, 1.944, 22.34], [7.838, 5.866, 22.341], [7.838, 1.944, 22.341], [5.878, 3.904, 22.365], [5.878, 7.825, 22.356], [1.957, 3.904, 22.363], [1.957, 7.825, 22.358]]}, "structure_relaxed_in_r2scan": {"lattice_angstrom": [[7.841, 0.0, 0.0], [0.0, 7.841, 0.0], [-1.962, 1.942, 39.541]], "species": ["Pt", "Pt", "Pt", "Pt", "Zn", "Zn", "Zn", "Zn", "Pt", "Pt", "Pt", "Pt", "Pt", "Pt", "Pt", "Pt", "Si", "Si", "Si", "Si", "Ge", "Ge", "Ge", "Ge", "Si", "Si", "Si", "Si", "Ge", "Ge", "Ge", "Ge", "Si", "Si", "Si", "Si", "Ge", "Ge", "Ge", "Ge", "Si", "Si", "Si", "Si", "Ge", "Ge", "Ge", "Ge", "Si", "Si", "Si", "Si", "Ge", "Ge", "Ge", "Ge", "Si", "Si", "Si", "Si", "Ge", "Ge", "Ge", "Ge", "Si", "Si", "Si", "Si", "Ge", "Ge", "Ge", "Ge", "Si", "Si", "Si", "Si", "Ge", "Ge", "Ge", "Ge", "Si", "Si", "Si", "Si", "Ge", "Ge", "Ge", "Ge", "Pt", "Pt", "Pt", "Pt", "Pt", "Pt", "Pt", "Pt", "Si", "Si", "Si", "Si", "Pt", "Pt", "Pt", "Pt", "Zn", "Zn", "Zn", "Zn", "Pt", "Pt", "Pt", "Pt", "Pt", "Pt", "Pt", "Pt", "Zn", "Zn", "Zn", "Zn", "Pt", "Pt", "Pt", "Pt", "Pt", "Pt", "Pt", "Pt", "Pt", "Pt", "Pt", "Pt"], "cartesian_positions_angstrom": [[7.84, 3.928, -15.265], [3.918, 7.842, -15.265], [7.84, 7.844, -15.265], [3.918, 3.93, -15.265], [5.88, 1.965, -15.187], [1.959, 1.965, -15.187], [5.879, 5.886, -15.184], [1.959, 5.886, -15.184], [7.84, 1.964, -13.23], [3.919, 1.964, -13.232], [3.919, 5.885, -13.22], [7.84, 5.885, -13.222], [5.88, 3.924, -13.233], [5.88, 7.846, -13.233], [1.959, 7.846, -13.233], [1.959, 3.924, -13.233], [7.84, 3.922, -11.837], [7.84, 7.848, -11.837], [3.919, 7.849, -11.837], [3.919, 3.921, -11.837], [7.84, 5.885, -10.409], [3.92, 5.885, -10.409], [3.92, 1.964, -10.404], [7.84, 1.964, -10.404], [1.96, 5.884, -9.041], [5.88, 5.884, -9.041], [5.88, 1.963, -9.036], [1.959, 1.963, -9.037], [5.88, 7.842, -7.647], [1.96, 7.842, -7.648], [5.881, 3.924, -7.647], [1.96, 3.924, -7.648], [3.92, 3.922, -6.25], [3.92, 0.0, -6.25], [-0.0, 3.922, -6.25], [-0.0, 0.0, -6.25], [3.921, 5.881, -4.852], [3.921, 1.96, -4.852], [0.0, 5.881, -4.852], [0.0, 1.96, -4.852], [5.881, 1.96, -3.465], [5.881, 5.881, -3.465], [1.96, 1.96, -3.465], [1.96, 5.881, -3.465], [5.881, 3.921, -2.079], [5.881, 0.0, -2.079], [1.96, 3.921, -2.079], [1.96, 0.0, -2.079], [0.0, 0.0, -0.693], [0.0, 3.921, -0.693], [3.921, 0.0, -0.693], [3.921, 3.921, -0.693], [0.0, 1.96, 0.693], [0.0, 5.881, 0.693], [3.921, 1.96, 0.693], [3.921, 5.881, 0.693], [1.96, 5.881, 2.079], [1.96, 1.96, 2.079], [5.881, 5.881, 2.079], [5.881, 1.96, 2.079], [1.96, 0.0, 3.465], [1.96, 3.921, 3.465], [5.881, 0.0, 3.465], [5.881, 3.921, 3.465], [3.921, 3.921, 4.852], [3.921, 0.0, 4.852], [7.841, 3.921, 4.852], [7.841, 0.0, 4.852], [3.919, 5.88, 6.24], [3.919, 1.96, 6.24], [7.84, 5.88, 6.24], [7.84, 1.96, 6.24], [1.959, 5.878, 7.628], [5.88, 1.958, 7.628], [1.959, 1.958, 7.628], [5.88, 5.878, 7.628], [1.96, 3.917, 9.019], [1.958, 7.838, 9.019], [5.879, 3.917, 9.019], [5.88, 7.838, 9.019], [-0.002, 3.914, 10.402], [3.919, 7.835, 10.401], [3.919, 3.914, 10.405], [-0.002, 7.835, 10.405], [3.918, 5.876, 11.842], [3.918, 1.951, 11.842], [7.838, 5.872, 11.842], [7.838, 1.955, 11.842], [5.877, 5.871, 13.477], [5.877, 1.95, 13.477], [1.957, 1.95, 13.477], [1.956, 5.871, 13.477], [3.916, 3.911, 13.636], [3.916, 7.831, 13.642], [7.837, 7.831, 13.635], [7.837, 3.91, 13.641], [5.879, 7.83, 14.985], [1.954, 7.83, 14.984], [5.874, 3.909, 14.984], [1.958, 3.909, 14.984], [5.88, 5.869, 16.41], [1.954, 1.949, 16.41], [5.881, 1.949, 16.41], [1.954, 5.869, 16.41], [7.837, 3.908, 16.775], [7.837, 7.828, 16.778], [3.916, 7.828, 16.774], [3.917, 3.907, 16.777], [3.917, 5.868, 18.538], [3.917, 1.947, 18.538], [7.837, 5.867, 18.541], [7.837, 1.947, 18.541], [5.877, 3.907, 18.519], [5.877, 7.828, 18.517], [1.956, 3.907, 18.518], [1.957, 7.828, 18.518], [3.917, 3.907, 20.445], [3.917, 7.828, 20.445], [7.838, 3.907, 20.446], [7.838, 7.828, 20.445], [5.876, 5.867, 20.45], [5.876, 1.946, 20.45], [1.957, 5.866, 20.45], [1.958, 1.948, 20.45], [3.917, 5.867, 22.334], [3.917, 1.947, 22.334], [7.837, 5.867, 22.333], [7.837, 1.947, 22.332], [5.877, 3.907, 22.378], [5.877, 7.827, 22.377], [1.957, 3.907, 22.379], [1.957, 7.827, 22.376]]}}], "notes_on_the_results": {"notes": ["in all of its cells the two crystals have mixed, so the interface isn't abrupt: the barrier there is that of the mixed layer found, and not of the contact's own crystal and face, and the interface energy includes the heat of that reaction, as far as this thin cell and short search let it go", "the search could add or remove atoms at the chemical potentials given, as if from a reservoir, and the interface energy includes what that gained; had the two crystals been their only source, with pure elements left over, the same cells would give −0.83 J/m², or less if those elements reacted in turn"]}, "run_times": ["structure search with the learned potential PET-MAD, 3 runs (131 to 168 atoms): 590 to 1,074 s each on 16 vCPUs (AMD EPYC).", "r²SCAN relaxation in our DFT code, 3 runs (131 to 168 atoms): 132 to 481 s each on 16 vCPUs (AMD EPYC, Intel Xeon).", "r²SCAN single point in our DFT code (168 atoms): 399 s on 60 vCPUs (AMD EPYC).", "r²SCAN single point in our DFT code, 2 runs (131 to 132 atoms): 257 to 374 s each on 16 vCPUs (AMD EPYC, Intel Xeon)."]}